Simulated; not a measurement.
{"material": "amorphous SiO₂/largely crystalline HfO₂ with an oxide layer of 50% Al and 50% Na", "family": "dipole layers between amorphous silica and largely crystalline hafnia", "design": {"dopant": "Na", "codopant": "Al", "share": 50}, "added_cations_1e14_per_cm2": {"Al": 3.63, "Na": 3.63}, "method": "Learned potentials made this structure. NEP89 quenched the two films, and PET-MAD relaxed them, and then, with every mass set to 25 u, melted the middle of the stack at 5000 K, held it at 3200 K for 4.5 ps, cooled it to 1400 K in 9 ps and then to 100 K, and relaxed it. r²SCAN at 500 eV (PAW, Γ point, dipole correction) then relaxed it for up to 12 steps, towards 0.12 eV/Å. Atoms tagged 0 stayed where the potentials put them, and those tagged 2 moved as one body. The undoped stacks' and crystalline oxides' values were calculated beforehand in the DFT code, with the same PAW files. A threshold shift is the vacuum step of a blank, which is the same stack with a layer of HfO₂, less this stack's.", "check_against_measurements": "This method missed its check: for six elements, differences between mean shifts were 0.32 V off, where 0.25 was allowed and predicting no change gives 0.44. That supports a large change's direction, and not its size. The other quantities are unchecked. Measured with Al alone, in other stacks: +40 mV for each 10¹⁴/cm² (Suarez-Segovia et al., IEEE Electron Device Letters), and +0.12 V for 0.56 nm of its oxide (Zheng et al., IEEE Transactions on Electron Devices, 2022). No measured shift was compared for Na.", "limits": "There is no silicon channel, gate metal or fixed charge, and the layer was put at the interface by hand. The potentials have no explicit long-range electrostatics. PET-MAD's energies favour large dipoles more than r²SCAN's do, so it probably exaggerates differences between layers. The slab's free faces can set its gap. The melt's height is fixed by an assumed volume for each oxide, which the added thickness mostly repeats.", "note": "This is one small glass. Its step scatters from glass to glass by 0.6 to 1.2 V, depending on the layer, so only the mean of many is a prediction. A state's shares are as the DFT code divides it among the atoms, and another division would give other shares.", "zero_of_the_shifts": "The blank only adds HfO₂ to HfO₂, which should shift nothing, yet its vacuum step lies 0.26 ± 0.05 V from that of the stack with no layer, for an unknown cause. So the zero of these shifts is unsure by about that much, and those from the blank were mostly more negative than the measured ones.", "threshold_shift_of_all_cells_V": {"mean": -0.811, "standard_error": 0.077, "cells": 125, "mean_from_the_stack_with_no_layer": -0.545}, "r2SCAN": {"vacuum_step_hafnia_less_silica_eV": 0.092, "slab_gap_eV": 4.14, "highest_filled_state_shares": {"Si": 0.0, "O": 0.95, "Hf": 0.04, "Na": 0.0, "Al": 0.0}, "lowest_empty_state_shares": {"Si": 0.23, "O": 0.69, "Hf": 0.01, "Na": 0.06, "Al": 0.01}, "threshold_shift_V": -2.397, "largest_force_left_eV_per_angstrom": 0.075, "dopants": {"Al": {"effective_coordination_number": 3.92, "oxygen_bond_angstrom": 1.757, "share_of_its_oxygens_on_Si": 0.53, "share_of_its_oxygens_on_Hf": 0.53}, "Na": {"effective_coordination_number": 4.51, "oxygen_bond_angstrom": 2.362, "share_of_its_oxygens_on_Si": 0.61, "share_of_its_oxygens_on_Hf": 0.5}}, "Si_O_Si_bridges": 40, "oxygens_on_one_Si": 17, "O_O_bonds": 0}, "structure_from_the_learned_potentials": {"cell_angstrom": [10.5, 10.5, 28.0], "elements": "Si O Si Si Si O O Si O O Si O O O O O Si O Si O O O O Si O Si Si O O O O Si O O O Si Si Si O O O Si Si Si Si O Si O O O O O O Si O O Si O O O O O O O O O Si O O Si O O Hf Hf O O O O Hf O Hf O O O O O O O Hf O O O O Hf Hf O O O Hf Hf O O Hf Hf O O O Hf O O O O O O O Hf Hf O Hf O O O O O O O O Hf O Hf O Hf Hf O O Hf O Hf O Hf O Hf Hf O Na O Al O Al Na O O Na Na Al O Al O O O", "tags": "0001010000011000011101010110001101000011101101101010110000110100111010112122212111221112112122221221222122112211222122111122111212112112212211111111111111111111", "positions_angstrom": [[4.517, 4.554, 6.071], [3.075, 4.313, 6.765], [4.161, 9.939, 6.088], [5.049, 9.394, 12.281], [8.043, 7.101, 6.154], [4.13, 1.077, 10.128], [4.951, 3.144, 5.415], [3.866, 0.668, 8.569], [1.1, 3.578, 8.431], [8.564, 9.489, 8.52], [5.426, 1.963, 6.432], [9.469, 9.762, 10.848], [9.17, 2.31, 17.205], [9.339, 2.092, 8.159], [1.422, 2.11, 6.324], [8.844, 5.83, 5.557], [1.598, 0.598, 6.905], [5.483, 9.183, 13.873], [5.318, 1.618, 11.232], [7.56, 7.966, 10.345], [9.036, 8.365, 6.216], [2.506, 1.952, 13.768], [6.899, 2.22, 6.997], [8.9, 6.445, 15.853], [2.257, 0.732, 8.383], [6.334, 7.012, 10.859], [8.966, 8.56, 9.882], [7.51, 6.721, 7.652], [4.508, 1.939, 7.786], [8.569, 0.456, 6.263], [9.374, 6.308, 12.297], [0.088, 6.963, 11.535], [5.689, 4.797, 7.178], [1.088, 5.033, 13.959], [2.621, 10.382, 5.869], [6.006, 6.187, 7.95], [9.541, 4.578, 6.273], [8.461, 1.982, 6.778], [3.471, 9.608, 12.588], [5.8, 6.179, 9.543], [10.13, 7.43, 9.981], [9.264, 9.726, 7.052], [3.686, 3.074, 13.576], [1.622, 4.672, 12.5], [1.624, 3.633, 6.878], [10.389, 2.145, 14.276], [10.25, 9.802, 12.309], [5.227, 0.574, 5.617], [6.67, 6.026, 12.05], [0.638, 4.596, 6.014], [8.576, 1.505, 11.775], [5.017, 7.252, 7.23], [0.531, 8.36, 12.302], [7.628, 9.021, 17.833], [9.304, 4.631, 7.907], [4.519, 5.859, 5.08], [5.155, 7.275, 5.603], [0.322, 10.137, 7.097], [5.226, 8.096, 11.336], [5.902, 0.132, 11.627], [6.736, 7.377, 5.219], [1.311, 5.872, 11.442], [4.384, 8.617, 5.182], [4.37, 9.854, 7.728], [10.282, 7.106, 15.364], [9.426, 3.59, 10.252], [1.017, 1.948, 13.168], [8.979, 3.137, 5.756], [4.067, 3.528, 15.058], [10.008, 3.449, 8.792], [4.728, 2.294, 12.566], [1.014, 3.187, 12.054], [3.661, 2.804, 21.4], [1.884, 6.24, 18.82], [8.904, 1.394, 20.914], [3.663, 1.432, 22.874], [1.914, 3.922, 21.097], [3.881, 10.393, 18.738], [0.162, 2.808, 21.395], [5.024, 7.47, 17.23], [5.494, 1.22, 18.856], [9.23, 5.141, 16.831], [5.409, 1.394, 20.914], [3.659, 6.692, 22.845], [0.134, 5.178, 18.91], [6.701, 9.435, 16.544], [2.019, 7.374, 17.171], [1.916, 9.179, 21.086], [5.266, 6.12, 18.649], [5.18, 1.7, 16.911], [7.161, 4.253, 22.918], [7.162, 2.416, 19.262], [3.658, 4.25, 22.92], [0.164, 8.062, 21.366], [5.409, 5.4, 22.483], [8.91, 3.919, 21.103], [7.148, 5.346, 18.936], [3.667, 9.488, 22.904], [8.914, 0.138, 22.491], [8.586, 1.516, 13.685], [5.409, 3.92, 21.108], [0.163, 4.252, 22.912], [7.164, 8.059, 21.37], [1.593, 6.327, 15.383], [0.16, 6.692, 22.838], [5.407, 6.647, 20.892], [3.761, 2.468, 19.124], [5.681, 0.203, 15.54], [5.418, 9.177, 21.089], [1.914, 6.652, 20.887], [0.17, 0.152, 19.352], [5.288, 4.736, 17.134], [7.158, 1.434, 22.875], [0.166, 9.49, 22.904], [0.163, 1.433, 22.865], [8.896, 1.162, 18.809], [3.665, 8.06, 21.367], [7.158, 6.692, 22.846], [3.698, 3.564, 17.144], [3.524, 7.67, 19.296], [1.856, 2.336, 17.282], [0.123, 7.771, 19.165], [8.905, 6.649, 20.888], [7.168, 9.489, 22.909], [7.389, 7.993, 19.146], [3.486, 5.056, 18.81], [3.783, 9.836, 15.708], [1.913, 5.4, 22.476], [9.12, 9.738, 17.635], [7.159, 2.806, 21.401], [0.175, 2.593, 19.285], [8.806, 6.29, 18.783], [8.911, 5.4, 22.478], [7.831, 6.052, 14.716], [1.863, 4.82, 16.78], [5.416, 0.138, 22.493], [1.917, 1.396, 20.912], [0.187, 3.587, 17.539], [8.914, 9.177, 21.086], [1.917, 0.138, 22.49], [3.217, 4.344, 12.64], [2.01, 1.036, 18.803], [3.492, 8.78, 17.53], [1.682, 9.878, 17.575], [7.258, 3.659, 17.143], [6.862, 1.382, 14.578], [0.198, 9.275, 18.263], [8.066, 3.763, 12.883], [8.071, 3.081, 11.27], [7.724, 0.559, 9.986], [6.476, 2.51, 10.557], [3.072, 7.339, 14.572], [1.707, 1.691, 10.416], [5.482, 6.312, 15.256], [8.03, 5.515, 13.033], [9.254, 10.1, 13.528], [3.621, 8.925, 14.211], [8.283, 7.423, 17.044], [0.822, 0.572, 12.263], [7.115, 10.439, 18.733]]}, "structure_after_r2SCAN": {"cell_angstrom": [10.5, 10.5, 28.0], "elements": "Si O Si Si Si O O Si O O Si O O O O O Si O Si O O O O Si O Si Si O O O O Si O O O Si Si Si O O O Si Si Si Si O Si O O O O O O Si O O Si O O O O O O O O O Si O O Si O O Hf Hf O O O O Hf O Hf O O O O O O O Hf O O O O Hf Hf O O O Hf Hf O O Hf Hf O O O Hf O O O O O O O Hf Hf O Hf O O O O O O O O Hf O Hf O Hf Hf O O Hf O Hf O Hf O Hf Hf O Na O Al O Al Na O O Na Na Al O Al O O O", "tags": "0001010000011000011101010110001101000011101101101010110000110100111010112122212111221112112122221221222122112211222122111122111212112112212211111111111111111111", "positions_angstrom": [[4.517, 4.554, 6.071], [3.075, 4.313, 6.765], [4.161, 9.939, 6.088], [5.044, 9.312, 12.2], [8.043, 7.101, 6.154], [4.134, 1.068, 10.12], [4.951, 3.144, 5.415], [3.866, 0.668, 8.569], [1.1, 3.578, 8.431], [8.564, 9.489, 8.52], [5.426, 1.963, 6.432], [9.498, 9.673, 10.84], [9.203, 2.098, 17.06], [9.339, 2.092, 8.159], [1.422, 2.11, 6.324], [8.844, 5.83, 5.557], [1.598, 0.598, 6.905], [5.518, 9.036, 13.756], [5.356, 1.565, 11.202], [7.568, 7.915, 10.311], [9.036, 8.365, 6.216], [2.574, 1.88, 13.677], [6.899, 2.22, 6.997], [8.94, 6.294, 15.76], [2.257, 0.732, 8.383], [6.338, 6.964, 10.829], [8.978, 8.501, 9.854], [7.51, 6.721, 7.652], [4.508, 1.939, 7.786], [8.569, 0.456, 6.263], [9.367, 6.21, 12.173], [0.098, 6.852, 11.434], [5.689, 4.797, 7.178], [1.1, 4.898, 13.831], [2.621, 10.382, 5.869], [6.006, 6.187, 7.95], [9.541, 4.578, 6.273], [8.461, 1.982, 6.778], [3.474, 9.507, 12.535], [5.808, 6.116, 9.529], [10.139, 7.366, 9.89], [9.264, 9.726, 7.052], [3.726, 3.03, 13.486], [1.63, 4.55, 12.374], [1.624, 3.633, 6.878], [10.463, 2.052, 14.245], [10.305, 9.68, 12.288], [5.227, 0.574, 5.617], [6.66, 5.989, 12.028], [0.638, 4.596, 6.014], [8.642, 1.419, 11.776], [5.017, 7.252, 7.23], [0.563, 8.227, 12.228], [7.66, 8.825, 17.728], [9.304, 4.631, 7.907], [4.519, 5.859, 5.08], [5.155, 7.275, 5.603], [0.322, 10.137, 7.097], [5.202, 8.045, 11.216], [5.898, 0.058, 11.562], [6.736, 7.377, 5.219], [1.3, 5.742, 11.305], [4.384, 8.617, 5.182], [4.37, 9.854, 7.728], [10.327, 6.94, 15.259], [9.428, 3.569, 10.249], [1.071, 1.846, 13.12], [8.979, 3.137, 5.756], [4.093, 3.536, 14.95], [10.008, 3.449, 8.792], [4.821, 2.253, 12.542], [1.031, 3.05, 11.965], [3.696, 2.589, 21.282], [1.897, 6.038, 18.716], [8.94, 1.178, 20.796], [3.698, 1.217, 22.756], [1.949, 3.707, 20.98], [3.934, 10.182, 18.63], [0.198, 2.592, 21.277], [5.05, 7.222, 17.101], [5.531, 1.029, 18.747], [9.264, 4.967, 16.699], [5.445, 1.178, 20.796], [3.694, 6.477, 22.727], [0.163, 4.969, 18.789], [6.709, 9.234, 16.449], [2.066, 7.17, 17.058], [1.951, 8.964, 20.968], [5.297, 5.91, 18.552], [5.18, 1.498, 16.789], [7.197, 4.037, 22.8], [7.202, 2.211, 19.138], [3.693, 4.035, 22.802], [0.2, 7.847, 21.248], [5.445, 5.185, 22.366], [8.945, 3.704, 20.985], [7.192, 5.15, 18.832], [3.703, 9.273, 22.786], [8.95, -0.078, 22.374], [8.654, 1.382, 13.686], [5.445, 3.705, 20.99], [0.199, 4.037, 22.795], [7.2, 7.844, 21.252], [1.631, 6.152, 15.29], [0.196, 6.477, 22.72], [5.442, 6.432, 20.774], [3.794, 2.261, 19.019], [5.71, 0.014, 15.447], [5.454, 8.962, 20.971], [1.949, 6.437, 20.77], [0.212, -0.053, 19.237], [5.344, 4.487, 17.084], [7.194, 1.219, 22.757], [0.201, 9.274, 22.786], [0.199, 1.218, 22.747], [8.936, 0.959, 18.691], [3.701, 7.844, 21.25], [7.194, 6.477, 22.728], [3.71, 3.389, 17.072], [3.566, 7.45, 19.179], [1.894, 2.132, 17.179], [0.162, 7.572, 19.04], [8.941, 6.433, 20.771], [7.203, 9.274, 22.791], [7.413, 7.794, 19.036], [3.496, 4.846, 18.684], [3.828, 9.622, 15.617], [1.948, 5.185, 22.359], [9.15, 9.554, 17.531], [7.194, 2.591, 21.283], [0.188, 2.39, 19.153], [8.844, 6.088, 18.678], [8.946, 5.185, 22.361], [7.85, 5.962, 14.631], [1.876, 4.616, 16.646], [5.452, -0.077, 22.375], [1.953, 1.18, 20.794], [0.219, 3.375, 17.41], [8.949, 8.962, 20.969], [1.952, -0.077, 22.372], [3.23, 4.242, 12.487], [2.053, 0.82, 18.692], [3.543, 8.566, 17.437], [1.729, 9.662, 17.475], [7.305, 3.455, 17.066], [6.913, 1.208, 14.52], [0.23, 9.078, 18.146], [8.07, 3.693, 12.858], [8.111, 2.985, 11.273], [7.723, 0.447, 10.054], [6.536, 2.418, 10.517], [3.104, 7.138, 14.429], [1.692, 1.555, 10.402], [5.452, 5.96, 15.166], [8.039, 5.441, 12.964], [9.32, 9.974, 13.515], [3.662, 8.729, 14.12], [8.333, 7.258, 16.954], [0.876, 0.446, 12.248], [7.142, 10.239, 18.625]]}, "run_times": ["melt and quench of 2 cells with the learned potential PET-MAD, 64 runs (160 atoms): 2,497 to 6,176 s each on 4 vCPUs (AMD EPYC, Intel Xeon).", "r²SCAN relaxation, 125 runs (160 atoms): 102 to 936 s each on 16 vCPUs (AMD EPYC, Intel Xeon).", "HSE06 single point, 4 runs (160 atoms): 386 to 855 s each on 16 vCPUs (AMD EPYC, Intel Xeon)."]}